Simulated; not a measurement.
{"formula": "V6O13", "space_group": "C2/m", "property": "Bader charges", "method": {"name": "r²SCAN+U (U = 1 eV on V), with Bader's analysis of the density", "program": "our DFT code", "known_error": "In our tests on over 100 crystals, our DFT code's and VASP's mean charges of an element differed by 0.01 e in the median, and by about 0.3 e at most, in perchlorates, where our DFT code's match a calculation with all the electrons."}, "notes": ["Sites are numbered by element in the order of the structure's list, and are given only where an element's atoms differ by 0.05 e or more.", "A Bader charge is not an oxidation state: in a salt it's usually smaller, and in an alloy it also counts how the atoms share the space.", "Our own script averages the atoms' charges, and gives any maximum of the density on a bond between two like atoms of a non-metal or metalloid to those atoms.", "Electrons between the atoms, as in an electride, count as an atom's unless the density has a maximum there.", "The remaining notes are on the crystal's structure and ground state.", "r²SCAN+U can choose the wrong magnetic order, or give one to a crystal that really has none.", "A U can give moments to a compound with one d electron that really has none, as it does the metal SrVO₃, and VO₂, whose ions really pair."], "caution": "The crystal's structure or ground state is in some doubt; see the notes after the results.", "structure": {"cell": {"a": 11.914, "b": 3.663, "c": 10.146, "beta": 100.83}, "sites": [["V", "4i", 0.0868, 0, 0.6385], ["V", "4i", 0.1474, 0, 0.0019], ["V", "4i", 0.2125, 0, 0.364], ["O", "2a", 0, 0, 0], ["O", "4i", 0.0607, 0, 0.4069], ["O", "4i", 0.1135, 0, 0.8033], ["O", "4i", 0.1772, 0, 0.1988], ["O", "4i", 0.2483, 0, 0.591], ["O", "4i", 0.3196, 0, 0.9991], ["O", "4i", 0.3806, 0, 0.3852]], "relaxed_in": "r²SCAN+U (U = 1 eV on V)", "starting_structure": "a calculated one from the Alexandria database"}, "values": {"mean_charges_e": {"V": 2.27, "O": -1.05}, "charges_of_unlike_sites_e": {"V1": 2.33, "V2": 2.26, "V3": 2.21, "O1": -0.93, "O2": -1.06, "O3": -0.91, "O4": -0.95, "O5": -1.2, "O6": -1.09, "O7": -1.11}, "mean_basin_volumes_Å3": {"V": 6.9, "O": 13.3}}, "ground_state": {"method": "r²SCAN+U", "program": "our DFT code", "energy_above_hull_meV_per_atom": 0, "magnetic_order": "ferromagnetic", "kind_of_order_is_decided_in_this_method": false}, "notes_on_the_results": {"notes": ["The remaining notes are on the crystal's structure and ground state.", "The crystal's relaxation began in space group P2_1/c with 38 atoms in the primitive cell, and ended within 0.03 Å of the higher symmetry of space group C2/m.", "The magnetic order is undecided, since the lowest states are too close to rank with confidence.", "The crystal comes out as a metal with its U, which suits insulators: a U favours moments, and an order of charges or orbitals that would open a gap can be missed."]}, "run_times": {"this_property": ["Our DFT code, r²SCAN+U single point with Bader charges (38 atoms, 216 k-points, spin-polarised): 3.2 min on 16 vCPUs (AMD EPYC)."]}}